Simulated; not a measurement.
{"formula": "ScAlTeO6", "space_group": "P-31c", "property": "point defect", "of": {"defect": "Mg on Sc's site"}, "method": {"name": "r²SCAN supercell at one k-point, searched from several starting structures in PBEsol, relaxed in VASP, given its energies by single points in our DFT code, corrected for its size, and set against HSE06's band edges", "program": "VASP 6.6.1 for the supercells' structures, with our DFT code for their energies, our DFT code for the band edges and the permittivity, and pydefect 0.10.1 for the correction", "known_error": "Twenty-four acceptors' levels were 0.26 eV from measured ones on average, and mostly too deep, and localised holes were up to 0.8 eV too deep; formation energies were 0.5 eV off for Schottky and Frenkel pairs, nearly all in halides, and a like calculation of neutral oxygen vacancies was 0.8 eV off. All those tests but the oxygen vacancies' had VASP's energies for the supercells, and not our DFT code's. The cells weren't relaxed again in our DFT code, which would usually change the energies only slightly. A capture's relaxation and emission peak are more sensitive to that."}, "notes": ["Charges from +1 to −1 were calculated, in a supercell of 72 atoms whose images lie 9.9 Å apart. There, at one mean-value k-point, away from Γ, VASP relaxed nine defect structures with PBEsol, and then, with r²SCAN, the best at each charge that the defect held. A relaxation stops, often at its first step in the second functional, once it is predicted to gain under 4 meV more in the first or 8 meV in the second, and that gain is counted. One that runs out of steps may have up to 50 meV left. The size correction (after Kumagai and Oba) uses a static permittivity of 13.3 to 13.4 by axis.", "The remaining notes are on the crystal's structure and ground state.", "The gap in r²SCAN is typically 20 to 30% too narrow, by our tests."], "caution": "Some of these results are doubtful; see the notes after them.", "structure": {"cell": {"a": 4.957, "c": 9.149}, "sites": [["Sc", "2b", 0, 0, 0], ["Al", "2c", "1/3", "2/3", 0.25], ["Te", "2d", "2/3", "1/3", 0.25], ["O", "12i", 0.0026, 0.355, 0.1361]], "relaxed_in": "r²SCAN", "starting_structure": "a calculated one from the Alexandria database"}, "values": {"host_band_gap_eV": 5.29, "stable_charges": [0, -1], "further_charges_may_be_stable": true, "transition_levels": [{"charges": "0/-1", "above_valence_band_eV": 1.28, "below_conduction_band_eV": 4.01, "kind": "hole localised at the defect"}], "formation_energy_with_fermi_level_at_valence_band_top_eV": {"0": 1.77, "-1": 3.05}, "formation_energy_with_fermi_level_in_mid_gap_eV": 0.4, "growth_for_these_energies": {"favours_the_defect": "most", "chemical_potentials_from_elements_at_0_K_eV": {"Mg": -5.21, "Sc": -8.26}, "in_equilibrium_with": ["the phases into which the crystal would decompose, in its place", "O₂ gas at 1000 K and 1 bar", "solid Sc₂TeO₆ from the Materials Project", "solid Mg₃TeO₆ from the Materials Project", "solid Mg₂Te₃O₈ from the Materials Project"]}, "unpaired_electrons": {"0": 1, "-1": 0}, "capture_of_a_carrier": {"charge_before": 0, "captures": "electron", "zero_phonon_line_eV": 4.01, "relaxation_energy_eV": 1.25, "mean_phonon_energy_meV": 65, "huang_rhys_factor": 19.1, "classical_barrier_to_nonradiative_capture_eV": 1.52, "emission_peak_if_radiative_eV": 2.76, "emission_width_at_300_K_eV": 0.73}}, "ground_state": {"method": "r²SCAN", "program": "our DFT code", "energy_above_hull_meV_per_atom": 24, "magnetic_order": "none"}, "notes_on_the_results": {"notes": ["Aligned by the mean electrostatic potential, HSE06's valence-band top lies 0.84 eV below r²SCAN's, and its conduction-band bottom 0.46 eV above r²SCAN's, whose gap is 3.99 eV with the supercell's settings. These values leave out spin–orbit coupling, which hardly changes the ground state's gap. Unless it is said below, a deep level stays put while those edges move, so its depth changes by that edge's shift.", "The formation energies and levels are from single points in our DFT code with r²SCAN, at the same k-point, on the structures that VASP relaxed: the perfect cell's and the defect's at charges of +1, 0 and −1, and also as the trapped hole distorts it. The elements' energies are our DFT code's too, as the chemical potentials are. The structures, the spins, the orbitals that decide which states count and the relaxation that follows a capture are VASP's. So are r²SCAN's own gap and band edges above, and the energy by which the perfect crystal traps a carrier, which therefore compares only roughly with the energies here.", "At the level (0/−1) the hole is localised on a single O (one with 1 Al, 1 Mg and 1 Te neighbours). Its energy is taken from the orbital that it empties, in the distorted cell with that orbital filled, since r²SCAN would spread it out, and moves with the valence-band top from r²SCAN to HSE06. It isn't known whether the defect can turn positive, since no starting structure put a second hole into the first one's distortion.", "At a charge of −1, it has 6 O at 2.17 Å, where Sc had 6 O at 2.15 Å. At a charge of 0 the defect has the localised hole. 76% of its orbital is on one O, with 12% in all on two more O nearby. The first O's bond to Al, of 1.88 Å, lengthens by 0.10 Å, its bond to Te, of 1.89 Å, lengthens by 0.14 Å, and its bond to Mg, of 2.17 Å, lengthens by 0.11 Å.", "These energies put the crystal 24 meV per atom above its competing phases of other formulas, which is within the functional's error, so it is taken as level with them, which narrows the chemical potentials' range or fixes them.", "At a charge of 0 the defect can capture an electron from the conduction-band bottom, which frees 4.01 eV. The atoms then move, by 2.2 amu^½ Å in mass-weighted distance, and give 1.25 eV to phonons, so the emission peaks at 2.76 eV. Of that relaxation, 0.37 eV is the correction for the cell's size, mostly for the ions' polarisation beyond it. The motion and its forces are only those within the cell. By the forces that set off that motion, the phonons' mean energy is 65 meV, and so the Huang–Rhys factor is 19. That makes the band 0.67 eV wide at half its height in the cold, and 0.73 eV at 300 K. The two states' parabolas cross 1.5 eV up, which is the classical barrier to capture without light. Any error in HSE06's gap passes into these energies. Stiff modes rule the phonons' mean energy, so the Huang–Rhys factor is a lower bound. The electron is taken from its band's edge, though by this method it first traps itself in this crystal, by 0.85 eV, which would lower the zero-phonon line by as much. In our tests in GaN, this method's emission peaks were 0.15 to 0.9 eV too low.", "At a charge of +1, r²SCAN's own state would be stable. It is left out, since this method can't put a further hole's energy on the same footing as the trapped first one's, so the defect may well turn positive.", "These further numbers aren't settled. A state at a charge of +1 isn't counted, since this method can't put a further, loosely held hole on the same footing as the trapped first one. If it is counted, then by r²SCAN's own states, at +1, 0 and −1, without the trapped one, (+1/0) lies 0.79 eV above the valence-band top.", "By this method a hole also traps itself in the perfect crystal, by 0.75 eV, so no more than the rest of its depth binds it to the defect.", "O₂ is taken as no richer than at 1000 K and 1 bar, and all else is at 0 K. With the Fermi level less than 2.24 eV below the conduction-band bottom its energy is below zero, so it would form until it had pushed the Fermi level back.", "Only the nearest neighbours are listed, so longer bonds may be left out. HSE06 often makes so wide a gap too narrow, by a few tenths of an eV or, in the widest, by over 2 eV, so levels may lie further from one edge or both than is given, and one just inside the true gap may be missed. The edges' error also passes into the formation energies of charged states, and of those with a shallow or localised carrier."]}, "run_times": {"this_property": ["Our DFT code, r²SCAN single point (18 atoms, 75 k-points): 7 s on 4 vCPUs (AMD EPYC).", "Our DFT code, HSE06 single point with band energies (18 atoms, 32 k-points, bands at 3 k-points): 35 s on 16 vCPUs (AMD EPYC).", "Our DFT code, r²SCAN single point with band energies (18 atoms, 144 k-points, bands at 4 k-points): 12 s on 4 vCPUs (AMD EPYC).", "Our DFT code, r²SCAN DFPT Γ-point phonons, permittivity and Born charges with their ground state (18 atoms, 75 k-points, further k-points of its own for the field's response): 35 s on 16 vCPUs (AMD EPYC).", "pydefect, finite-size charge corrections, 14 runs: 2 to 3 s each on 4 vCPUs (AMD EPYC), summing to 33 s.", "Our DFT code, r²SCAN single point, 5 runs (72 atoms, 1 k-point): from 15 s to 57 s (spin-polarised) on 4 vCPUs (Intel Xeon), summing to 2.6 min.", "Our DFT code, r²SCAN single point with band energies (18 atoms, 144 k-points, bands at 14 k-points): 15 s on 4 vCPUs (Intel Xeon).", "Its runs, timed or not, include those on the perfect crystal, and any on an element, but not those behind its hull of competing phases."]}}